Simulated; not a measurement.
{"formula": "Sr3CoInO6", "space_group": "R-3c", "property": "quasiparticle band gap", "method": {"name": "G₀W₀ from r²SCAN with the DFT code's correction for the incomplete basis, without phonons or spin–orbit coupling, but for the values that name the coupling", "program": "The DFT code, with the basis correction from", "known_error": "In our tests on 9 compounds of Fe, Co or Ni, G₀W₀ from r²SCAN with the basis correction and the self-energy's diagonal alone missed 9 measured band gaps by 0.3 eV on average (by 35% in the median) and by 0.4 at worst, and was too wide in 8 and too narrow in 1. Spin–orbit coupling was included in 7 of those tests."}, "notes": ["If the gap lies between d levels of Co, it is among the least sure in GW, and can change by over 0.5 eV with the functional that GW starts from.", "For the gap with spin–orbit coupling, each band edge is moved as the coupling moves it in r²SCAN.", "Excitons absorb light below this gap: by some tens of meV in a covalent semiconductor, by up to several tenths of an eV in an oxide, and by 1 to 4 eV where molecular ions or separate groups, such as NO₂⁻ or VO₄³⁻, hold them.", "Coordinates of k are in the reciprocal axes of the conventional cell."], "structure": {"cell": {"a": 9.592, "c": 11.058}, "sites": [["Sr", "18e", 0.3684, 0, 0.25], ["Co", "6b", 0, 0, 0], ["In", "6a", 0, 0, 0.25], ["O", "36f", 0.0208, 0.171, 0.3911]], "relaxed_in": "r²SCAN+U (U = 2.3 eV on Co)", "starting_structure": "a guess, made by putting other elements into another crystal's structure, and relaxing or resizing it with learned potentials"}, "values": {"band_gap_eV": 3.75, "gap_type": "indirect, but nearly direct", "valence_top_at": "zone-boundary point k = (0.5, 0.5, 0)", "conduction_bottom_at": "Γ", "least_direct_gap_eV": 3.79, "least_direct_gap_at": "zone-boundary point k = (0.5, 0.5, 0)", "numerical_error_eV": 0.25, "quasiparticle_weight_at_valence_top": 0.7, "quasiparticle_weight_at_conduction_bottom": 0.71, "gap_between_the_same_states_in_r²SCAN_eV": 2.37, "gap_between_the_same_states_with_bare_exchange_eV": 17.2, "band_gap_with_spin_orbit_eV": 3.74, "least_direct_gap_with_spin_orbit_eV": 3.79}, "ground_state": {"method": "r²SCAN+U", "program": "dft", "energy_above_hull_meV_per_atom": 0, "band_gap_eV": 3.25, "magnetic_order": "none"}, "notes_on_the_results": {"notes": ["G₀W₀ starts from r²SCAN without the U, whose gap on this structure is 2.37 eV.", "Other k-points, in another valley or along a flat band, lie so near an edge in energy that whether the gap is direct is too close to tell. Taken at face value, the valence band is 0.02 eV lower at a point near k = (0.29, 0.29, 0) than at the zone-boundary point k = (0.5, 0.5, 0), and the conduction band is 0.03 eV higher at the zone-boundary point k = (0.5, 0, 0.5) than at Γ.", "On 16 k-points, with the screening and the empty bands cut off at 100 eV, G₀W₀'s gap is an unconverged 3.94 eV between the final edge states. Extrapolating the mesh, from 8 and 16 points, changes that by 0.00 eV. The DFT code's own correction for the incomplete basis, taken from two further runs on that finer mesh, one without it and one with it and with the program's own choice of bands and screening cutoff, changes it by −0.18 eV. The numerical error is about ±0.25 eV, mostly from the basis. The basis's share of that error isn't measured for this crystal, but is taken as 40% of the correction, and at least 0.25 eV.", "The compact d levels of Co converge very slowly with the basis in GW, so where they form a band edge, the gap rests on the DFT code's correction for that basis, and may be off by a few tenths of an eV. Its accuracy isn't established for Co, where the error may be larger.", "Spin–orbit coupling changes r²SCAN's gap by under 0.02 eV.", "As is usual, this G₀W₀ takes only the self-energy's diagonal, and linearises the quasiparticle equation. The weights Z are from the runs without the basis correction.", "The DFT code gives the quasiparticle levels and their correction for the basis, and our own scripts extrapolate them in k-points and interpolate them onto a denser mesh of k-points."]}, "run_times": {"this_property": ["G₀W₀@r²SCAN quasiparticle energies with their ground state (22 atoms, 2×2×2 k-mesh, 763 bands, 100 eV screening cutoff): 27 s on 4 vCPUs (AMD EPYC).", "G₀W₀@r²SCAN quasiparticle energies with their ground state (22 atoms, 16 k-points, 763 bands, 100 eV screening cutoff): 26 s on 16 vCPUs (Intel Xeon).", "r²SCAN+U single point with band energies (22 atoms, 128 k-points, bands at 1 k-point): 15 s on 4 vCPUs (AMD EPYC).", "G₀W₀@r²SCAN quasiparticle energies without the basis correction, with their ground state (22 atoms, 16 k-points, 763 bands, 100 eV screening cutoff): 43 s on 4 vCPUs (AMD EPYC).", "G₀W₀@r²SCAN quasiparticle energies with the basis correction, with their ground state (22 atoms, 16 k-points, 498 bands, 101 eV screening cutoff): 36 s on 4 vCPUs (AMD EPYC).", "r²SCAN single point, 2 runs (22 atoms): 6 s (32 k-points) and 12 s (128 k-points) on 4 vCPUs (AMD EPYC).", "r²SCAN single point with band energies (22 atoms, 32 k-points, bands at 42 k-points): 10 s on 16 vCPUs (AMD EPYC).", "r²SCAN single point with band energies, 2 runs (22 atoms, 32 k-points): 10 s (bands at 21 k-points) and 20 s (bands at 19 k-points) on 4 vCPUs (AMD EPYC).", "r²SCAN+SOC single point with band energies (22 atoms, 32 k-points, with a search for the band edges over many further k-points): 10 s on 16 vCPUs (AMD EPYC).", "Together these used 24 vCPU-minutes."]}}